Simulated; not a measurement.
{"formula": "CsOs2O6", "space_group": "Fd-3m", "property": "relaxed structure and ground state", "method": {"name": "MS2", "program": "VASP 6.6.1", "in_general": "The crystal is relaxed with density functional theory in VASP, a plane-wave PAW code, using MS2, a meta-GGA functional, with spin. DFT starts from a learned potential's guess (PET-MAD or PET-OMat) where that lies near the starting structure, and from the starting structure too where the guess goes far. A few collinear magnetic orders are tried wherever a moment survives, and the relaxation keeps the starting symmetry unless such an order lowers it. All this is at 0 K, for perfectly ordered crystals, without zero-point energy, spin–orbit coupling, a Hubbard U or long-range dispersion forces. VASP gives the energies, forces and stresses, and our own optimiser moves the atoms and the cell, with the stress corrected for the finite cutoff. In our tests, runs on one structure settled in states up to 0.17 eV per atom apart, and volumes were up to 8% too small."}, "structure": {"origin_choice": 2, "cell": {"a": 10.15}, "sites": [["Cs", "8a", 0.125, 0.125, 0.125], ["Os", "16d", 0.5, 0.5, 0.5], ["O", "48f", 0.4361, 0.125, 0.125]], "relaxed_in": "MS2", "starting_structure": "a calculated one from the Materials Project", "before_relaxation": {"space_group": "Fd-3m", "origin_choice": 2, "cell": {"a": 10.191}, "sites": [["Cs", "8a", 0.125, 0.125, 0.125], ["Os", "16d", 0.5, 0.5, 0.5], ["O", "48f", 0.436, 0.125, 0.125]]}}, "values": {"volume_Å3_per_atom": 14.52, "density_g_per_cm3": 7.74, "formation_energy_eV_per_atom": -1.194, "band_gap_eV": 0.0, "magnetic_order": "none"}, "notes_on_the_results": {"notes": ["Relaxed CsOs₂O₆: space group Fd-3m, 18 atoms in the primitive cell, 14.52 Å³ per atom, 7.74 g/cm³", "Neighbours: Cs has 18 O (6 at 3.16 and 12 at 3.64 Å). Os has 6 O at 1.91 Å [OsO₆ octahedron]. O has 2 Os at 1.91 Å (140° apart) and 3 Cs (1 at 3.16 and 2 at 3.64 Å). The shortest Os–Os distance is 3.59 Å.", "Formation energy: −1.194 eV per atom, from bcc Cs (space group Im-3m), hcp Os (space group P6_3/mmc) and O₂ molecules.", "Magnetism: no moments. No lower state came from starting with parallel or opposed spins.", "Band gap (MS2): none, so it is a metal. The density of states at the Fermi level, averaged over about 0.1 eV, is 0.31 per eV per atom."]}, "run_times": {"this_calculation": ["VASP, MS2 single point, 5 runs (18 atoms): from 2.2 min (4×4×4 k-mesh, light settings) to 15 min (4×4×4 k-mesh, spin-polarised, light settings) on 4 vCPUs (AMD EPYC), summing to 38 min.", "VASP, MS2 single point, 2 runs (36 atoms, 32 k-points, spin-polarised, light settings): 26 to 36 min each on 16 vCPUs.", "The learned potential PET-OMat, finite-difference Hessian to precondition DFT's relaxation (18 atoms): 9 s on 4 vCPUs (AMD EPYC).", "VASP, MS2 relaxation (18 atoms, 5×5×5 k-mesh, 3 steps): 4.2 min on 16 vCPUs (AMD EPYC).", "VASP, MS2 single point with band energies (18 atoms, 6×6×6 k-mesh, bands at 32 k-points): 6.0 min on 16 vCPUs (AMD EPYC).", "Together these used 22 vCPU-hours."]}}